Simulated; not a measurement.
{"step": "Ru(C6H6)(chd)* → Ru(chd)* + C6H6*", "covered_by": "CO*, 10 in the cell, or 5.9 a nm²", "abbreviations": {"chd": "1,3-cyclohexadiene, C6H8", "C6H6": "benzene, C6H6"}, "face": "Ru(10-15)", "about": "Part of a network of reactions for the thermal atomic layer deposition of Ru on itself. The slab was cut from the crystal at rev-vdW-DF2's lattice (a = 2.711, c = 4.276 Å), and is 7.2 Å thick, with its lowest 50% of atoms held. It has narrow (0001) terraces, between steps of both close-packed sorts. In rev-vdW-DF2's tests of this slab with Cl, CO and an adatom, a finer k-mesh than the energies' moved an energy of adsorption by up to 0.01 eV (0.6%), a wider cell (where the site was the same) by 0.01 eV (0.6%), and more held layers by 0.13 eV (7.0%), where the percentages are of those energies' mean size.", "method": "Plane-wave PAW DFT in our DFT code. rev-vdW-DF2 made the structures and vibrations, from starts that learned potentials proposed, and r²SCAN+rVV10, optB88-vdW and RPBE are single points on those structures. optB88-vdW is close kin to rev-vdW-DF2, so their agreement shows little. RPBE has no dispersion, so it binds large fragments too weakly, to the slab and to each other. A star marks what is adsorbed. Energies are electronic, with no zero-point energy unless they say so. PET-MAD ran with D3 dispersion. The slab is Ru100, with its lowest 50 atoms held, in a cell of 1.69 nm² by 25 Å, with a dipole correction. Its k-mesh is 2×2 shifted for structures and 2×2 shifted for energies, which are extrapolated from a Gaussian smearing of 0.2 eV. Each energy had a search for lower electronic states. rev-vdW-DF2's also tested for a magnet, and the other methods have spin only where it found one. In a bond or a structure the slab's atoms are marked (s) and the layer's (l), and z is from the slab's highest atom under the layer alone. Atoms count as bonded within 1.22 times the sum of their covalent radii plus 0.1 Å, and hollows of different stacking aren't told apart. Wavenumbers are with the slab held still, so by the reduced mass the stretch of a bond to one of its atoms is too low, by up to about half where that atom is much the lighter. The layer is held still too, so the stretch of a heavy atom's bond to one of its light atoms can be several times too low. The layer's copies are spectators, and whatever the equation names is added to them. Every structure has that same count, which stay whole on the slab but are arranged anew, and its energy is taken against the layer alone, as its own search arranged it, which needn't be the lowest way. What is added can squeeze the spectators into the rest of a small cell, which can cost more than on a wide face at this coverage. Only a metal atom that is added, bare or in a complex, may bond to spectators, and not if one of its ligands is their like. Any other bond to one counts as another species, and so as another step. Whether such a layer would form, or last at a process's temperature, isn't tested here. Each reactant and product is at its lowest found, in a cell of its own with the whole layer. But Ru(C6H6)(chd)* was sought by landing the free molecule, so a lower form may lie behind a barrier. A path may pass through such a form, and the values still count from the given one.", "the_layer_alone_in_rev-vdW-DF2": {"copies_by_their_bonds": {"C to 2 Ru": 10}}, "search": "The learned potential PET-MAD began 32 scans, tried tops in 112 further arrangements of the spectators, and refined the lowest. DFT tried 3 of its lowest paths, and a lower one may exist. Moves between sites, of the spectators too, are taken to be faster than the step.", "known_errors": ["Against 15 barriers of small molecules on Ru, Rh, Ir and NiAl, derived from measurements (three are those of functionals that match molecular beams, one of them RPBE), the mean absolute error was 0.41 eV (46% of the mean size) in rev-vdW-DF2, 0.50 (55%) in r²SCAN+rVV10, 0.35 (39%) in optB88-vdW and 0.16 (18%) in RPBE. On average rev-vdW-DF2 put the 7 from the gas 0.56 eV (77%) too low, the 5 splittings on the surface 0.29 eV (31%) too low and the 3 recombinations 0.28 eV (22%) too high. In rev-vdW-DF2, 29 differences between them of over 0.2 eV (0.87 on average) were 58% off, and 86% had the right sign. So rev-vdW-DF2 missed our pass mark (0.2 eV and 25%, with differences under 50% off and 85% right in sign). RPBE met it. Trends between faces are barely tested. No measured case had a halogen, a precursor or a large ligand, or was on Mo or a silicide.", "In all 26 whole reactions that were checked against tabulated enthalpies (of metal halides, carbonyls and RuO₄), all four methods put the way from the gaseous precursor to the film too far uphill, by a mean 1.6 to 1.9 eV a molecule (47% to 57% of the mean size). Their spread doesn't show this error, and how it's shared among the steps is unknown.", "That check is of clean faces. Among spectators only two values were checked, water's binding among O on Ru and CO's barrier to burning among O on Rh (with 0.44 of a layer, against the measured 0.5), and the mean absolute error was 0.18 eV (20% of the mean size) in rev-vdW-DF2, 0.33 (37%) in r²SCAN+rVV10, 0.18 (21%) in optB88-vdW and 0.27 (30%) in RPBE. These are too few for a pass.", "A lower arrangement may exist. A fragment that is no step's reactant has seldom had such a start.", "Of 161 random states and tops on covered faces, a search twice as long from another seed found one lower by over 0.1 eV for 29 (18%), by 1.12 eV at most, and only a higher one for 25. It found one for 1 of the 2 that had none.", "In 14 random cases with no spin in the narrower cells, VASP's r²SCAN+rVV10 gave the saddles' heights over their two ends within 0.008 eV of this program's on average (1.0% of their mean size), and 0.04 eV at worst."], "outcome": "The top is a saddle that was converged on DFT's forces, with a negative curvature along its mode. DFT relaxations from its two sides gave the structures before and after it. Those could stop at 0.05 eV/Å, so either may be a shelf and no true minimum.", "top_above_the_reactants_eV": {"covered": {"rev-vdW-DF2": 0.55, "r²SCAN+rVV10": 0.66, "optB88-vdW": 0.57, "RPBE": 0.57, "range": "0.11 eV, 19% of their mean size (0.11 eV without RPBE)"}}, "top_above_the_free_molecule_eV": {"covered": {"rev-vdW-DF2": -3.38, "r²SCAN+rVV10": -3.94, "optB88-vdW": -3.28, "RPBE": 0.51, "range": "4.45 eV, 160% of their mean size (0.66 eV without RPBE)", "signs": "differ, but only by RPBE's"}}, "rates": {"about": "By transition-state theory, at kT/h over the highest in free energy of the top and the two sides, with no tunnelling, diffusion or count of equivalent paths. Where two fragments meet, a constant is per site, and is to be multiplied by both coverages. The adsorbate's atoms vibrate harmonically on a rigid slab, with imaginary modes and those under 50 cm⁻¹ raised to that, which understates the entropy of what is loosely bound. They leave out the layer's own vibrations and the entropy of its arrangements. The products apart have no energy here, so no rise to them is counted.", "°C": [200, 300, 400], "forward": {"rev-vdW-DF2_zero_point_change_to_the_top_eV": -0.05, "rev-vdW-DF2_prefactor_over_the_top_at_300_°C_per_s": "6.9e+12", "log10_rate_constant_per_s": {"rev-vdW-DF2": [7.4, 8.4, 9.1], "r²SCAN+rVV10": [6.3, 7.4, 8.3], "optB88-vdW": [7.3, 8.3, 9.0], "RPBE": [7.3, 8.3, 9.0], "range": [1.1, 1.0, 0.8], "range_without_RPBE": [1.1, 1.0, 0.8]}}, "from_the_gas": {"about": "Of an ideal gas that is trapped at every collision, and then either leaves or takes this step, on 15 sites a nm². It assumes a free way to where the path begins, which may be a ready hole in the layer, so the real chance may be orders of magnitude lower.", "collisions_per_site_and_s_at_10_Pa": [5000.0, 4600.0, 4200.0], "log10_chance_per_collision_if_the_way_in_is_free": {"rev-vdW-DF2": [0.0, 0.0, 0.0], "r²SCAN+rVV10": [0.0, 0.0, 0.0], "optB88-vdW": [0.0, 0.0, 0.0], "RPBE": [-10.6, -9.8, -9.2], "range": [10.6, 9.8, 9.2], "range_without_RPBE": [0.0, 0.0, 0.0]}}}, "in_rev-vdW-DF2": {"apart": {"Ru(C6H6)(chd)*": "Ru to 5 Ru; C to 2 Ru (×2); H to 1 Ru; C to 1 Ru (×4)"}, "along_the_path": {"before": {"eV_against_the_top_on_the_structures_mesh": -0.19, "parting_Ru1–C26_Å": 2.42, "bonded": "Ru to 5 Ru; C to 2 Ru (×2); H to 1 Ru; C to 1 Ru (×4)"}, "top": {"eV_against_the_top_on_the_structures_mesh": 0.0, "parting_Ru1–C26_Å": 2.97, "bonded": "Ru to 5 Ru; C to 1 Ru (×4); C to 2 Ru (×3)"}, "after": {"eV_against_the_top_on_the_structures_mesh": -0.91, "parting_Ru1–C26_Å": 3.94, "bonded": "Ru to 5 Ru; C to 1 Ru (×7); H to 1 Ru"}}, "at_the_top": {"bonds_to_the_slab_Å": {"Ru1–Ru(s)": [2.55, 2.58, 2.7, 2.76, 2.81], "C14–Ru(s)": [2.48], "C16–Ru(s)": [2.22, 2.52], "C18–Ru(s)": [2.25], "C20–Ru(s)": [2.31, 2.38], "C22–Ru(s)": [2.23], "C24–Ru(s)": [2.3], "C26–Ru(s)": [2.25, 2.52]}, "own_bonds_Å": {"Ru1–C2": 2.17, "Ru1–C4": 2.22, "C2–C4": 1.43, "Ru1–C6": 2.38, "C4–C6": 1.41, "C6–C8": 1.51, "C8–C11": 1.54, "Ru1–C14": 2.22, "C2–C14": 1.44, "C11–C14": 1.52, "C16–C18": 1.44, "C18–C20": 1.48, "C20–C22": 1.44, "C22–C24": 1.41, "C16–C26": 1.48, "C24–C26": 1.44}, "bader_charge_e": -0.16, "bader_charges_e": {"Ru1": 0.25, "C2": -0.09, "C4": -0.08, "C6": -0.11, "C8": 0.05, "C11": 0.06, "C14": -0.17, "C16": -0.14, "C18": -0.12, "C20": -0.17, "C22": -0.07, "C24": -0.1, "C26": -0.18}, "work_function_eV": {"the_layer_alone": 6.59, "with_it": 5.42}, "wavenumbers_cm-1": "93i 72 78 102 107 126 143 151 176 202 207 249 262 276 302 341 348 397 422 502 512 525 530 554 566 735 768 784 793 803 814 834 838 858 875 885 898 906 929 947 969 978 990 1018 1021 1066 1071 1091 1096 1109 1136 1160 1201 1216 1241 1279 1281 1294 1310 1336 1368 1386 1410 1422 1426 1442 1461 2400 2667 2705 2736 2818 2919 2926 2949 2984 3054 3075 3086 3108 3157", "to_the_nearest_spectators_Å": ["H5–O(l) 2.22", "H15–C(l) 2.57", "H17–C(l) 2.59"], "structure_Å": "Ru1 0.00 0.00 0.63; C2 0.81 -1.41 2.07; H3 1.18 -2.38 1.73; C4 -0.55 -1.20 2.41; H5 -1.29 -1.98 2.30; C6 -0.91 0.10 2.82; H7 -1.98 0.33 2.92; C8 0.04 0.90 3.68; H9 -0.07 0.51 4.71; H10 -0.28 1.95 3.74; C11 1.51 0.78 3.21; H12 2.16 0.48 4.05; H13 1.90 1.76 2.87; C14 1.65 -0.23 2.10; H15 2.72 -0.43 1.82; C16 -2.04 3.02 0.64; H17 -2.71 2.17 0.96; C18 -2.65 4.32 0.69; H19 -3.73 4.37 0.98; C20 -1.83 5.45 1.19; H21 -2.39 6.37 1.45; C22 -0.64 5.19 1.96; H23 -0.20 5.97 2.58; C24 -0.05 3.91 1.89; H25 0.85 3.71 2.48; C26 -0.65 2.85 1.11; H27 -0.51 1.79 1.49; Ru(s) -0.77 1.39 -1.63; Ru(s) 0.54 -1.03 -1.64; Ru(s) -2.09 -0.86 -0.85; Ru(s) 1.12 2.44 -0.20; Ru(s) 2.43 0.09 -0.23; Ru(s) -2.10 3.80 -1.43; Ru(s) -3.36 1.50 -0.88; Ru(s) -1.37 7.29 -0.25; Ru(s) -0.03 4.93 -0.17; O(l) -2.11 -4.02 2.64; C(l) 3.82 -2.74 1.60; C(l) -4.80 0.72 1.45"}}, "notes": ["On the clean face's lowest proposed path DFT found no saddle, as it only falls towards the products, so there is no top to compare."], "doubts": ["The barrier to getting through the layer from the gas has no estimate here, and may be what limits this step.", "Some of these results are doubtful; see the notes after them."], "notes_on_the_results": {"doubts": ["Ru(C6H6)(chd)* has a ring that lies on the surface, and holds its Ru by only one carbon, so it's well on the way to splitting.", "Ru(C6H6)(chd)* on the clean face has a ring that lies on the slab, and holds its Ru by only one carbon, so it's well on the way to splitting.", "In rev-vdW-DF2 2 of 4 starts of Ru(C6H6)(chd)* on the clean face didn't stay as they were. The lowest of those became Ru(chd)* + C6H6*, 0.92 eV below the given state, which may be short-lived."]}, "run_times": ["a search for a fragment's layers with the learned potential PET-MAD (170 atoms): 7,143 s on 16 vCPUs (AMD EPYC).", "anneals by molecular dynamics, and relaxations with a learned potential, and not DFT (120 atoms): 60 s on one shared H100.", "relaxations with a learned potential, and not DFT (120 atoms): 2 s on one shared H100.", "rev-vdW-DF2 relaxation of a slab in our DFT code, 4 runs (120 atoms): 551 to 918 s each on 16 vCPUs (AMD EPYC, Intel Xeon).", "rev-vdW-DF2 single point on a slab in our DFT code, with a search for lower electronic states, 3 runs (120 to 147 atoms): 83 to 1,564 s each on 16 vCPUs (AMD EPYC, Intel Xeon).", "a search for a fragment's poses with the learned potential PET-MAD (127 atoms): 1,795 s on 16 vCPUs (AMD EPYC).", "a search for a step's saddles with the learned potential PET-MAD, 2 runs (127 to 147 atoms): 1,721 to 3,875 s each on 16 vCPUs (AMD EPYC, Intel Xeon).", "a search for a fragment's poses among spectators with the learned potential PET-MAD (147 atoms): 2,793 s on 16 vCPUs (AMD EPYC).", "rev-vdW-DF2 search for a saddle and its ends in our DFT code, with the learned potential PET-MAD choosing the steps (147 atoms): 3,746 s on 16 vCPUs (Intel Xeon).", "r²SCAN+rVV10 single point on a slab in our DFT code, with a search for lower electronic states, 2 runs (120 to 147 atoms): 322 to 1,995 s each on 16 vCPUs (AMD EPYC, Intel Xeon).", "optB88-vdW single point on a slab in our DFT code, with a search for lower electronic states, 2 runs (120 to 147 atoms): 82 to 231 s each on 16 vCPUs (AMD EPYC, Intel Xeon).", "RPBE single point on a slab in our DFT code, with a search for lower electronic states, 2 runs (120 to 147 atoms): 59 to 299 s each on 16 vCPUs (AMD EPYC, Intel Xeon).", "rev-vdW-DF2 force constants of an adsorbate by finite differences in our DFT code, 5 runs (147 atoms): 1,139 to 2,935 s each on 16 vCPUs (AMD EPYC, Intel Xeon)."]}